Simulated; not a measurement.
{"formula": "Ba4Ag4Si2Te9", "space_group": "Pbam", "property": "a calculation that gave no result", "of": {"calculation": "the electrons' response", "settings": {"functional": "hse06"}}, "method": {"name": "the electrons' response in HSE06, for the crystal as relaxed in r²SCAN+rVV10", "program": "dft"}, "notes": ["The remaining notes are on the crystal's structure and ground state.", "r²SCAN+rVV10 puts Cu's and Ag's filled d levels too high, so such a compound's gap is typically 0.6 to 1.1 eV too narrow, and can close."], "structure": {"cell": {"a": 8.658, "b": 13.598, "c": 10.249}, "sites": [["Ag", "4e", 0, 0, 0.1386], ["Ag", "4g", 0.2333, 0.1212, 0], ["Ba", "8i", 0.1186, 0.3246, 0.2407], ["Si", "4h", 0.078, 0.07, 0.5], ["Te", "2c", 0, 0.5, 0], ["Te", "4g", 0.0835, 0.8129, 0], ["Te", "4h", 0.0979, 0.785, 0.5], ["Te", "8i", 0.2448, 0.0632, 0.298]], "relaxed_in": "r²SCAN+rVV10", "starting_structure": "a calculated one from the Open Quantum Materials Database"}, "ground_state": {"method": "r²SCAN+rVV10", "program": "dft", "energy_above_hull_meV_per_atom": 0, "magnetic_order": "none"}, "notes_on_the_results": {"notes": ["It was stopped before it finished."]}, "run_times": {"this_calculation": ["HSE06 single point (38 atoms, 8 k-points): 3.4 min on 16 vCPUs (Intel Xeon).", "HSE06 DFPT permittivity and Born charges with their ground state, unfinished (38 atoms, 8 k-points): 10 h on 32 vCPUs (Intel Xeon).", "Together these used 321 vCPU-hours."]}}